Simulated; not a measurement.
{"series": "Ions by the loss of F from MF2Br2, in the gas", "what_changes": "the central atom, M", "about": "These values are gathered from the members' own records, and the series may have further members that aren't given here. A pair of members is compared in the methods that have both. The methods disagree on it if two put it in opposite orders, each by more than any stated margin, and it's otherwise too close to tell if one is within that margin. Signs are counted likewise. A percentage is null where the mean size is within the margin. Agreement between methods doesn't show that they're right.", "quantities": [{"quantity": "the threshold at 0 K of dissociative attachment, with the electron on what is lost, in eV", "methods_and_checks": ["A threshold is the least energy that an electron has to bring for the parts at rest, with no barrier or resonance calculated, and a negative one means that the step gives out energy. Single points in PySCF, in a triple-zeta basis with diffuse functions (quadruple zeta for CCSD(T)), on ωB97X-D3(BJ) structures, with a shared spin–orbit shift and, unless the value is vertical, zero-point energy. A member may never have been made. Each ion has the lowest form that any start reached. Other isomers weren't searched for, and may lie lower. Thresholds of attachment aren't checked against measurements."], "members": [{"member": "e⁻ + CF2Br2 → CFBr2 + F⁻", "ωB97M-V": 1.56, "PBE0-D3(BJ)": 1.47, "r²SCAN-D4": 1.42, "B2GP-PLYP-D3(BJ)": 1.37, "CCSD(T)": 1.48}, {"member": "e⁻ + SiF2Br2 → SiFBr2 + F⁻", "ωB97M-V": 3.3, "PBE0-D3(BJ)": 3.12, "r²SCAN-D4": 3.16, "B2GP-PLYP-D3(BJ)": 3.19, "CCSD(T)": 3.34}, {"member": "e⁻ + GeF2Br2 → GeFBr2 + F⁻", "ωB97M-V": 1.69, "PBE0-D3(BJ)": 1.65, "r²SCAN-D4": 1.68, "B2GP-PLYP-D3(BJ)": 1.7, "CCSD(T)": 1.85}, {"member": "e⁻ + SnF2Br2 → SnFBr2 + F⁻", "ωB97M-V": 1.21, "PBE0-D3(BJ)": 1.16, "r²SCAN-D4": 1.2, "B2GP-PLYP-D3(BJ)": 1.14, "CCSD(T)": 1.32}], "agreement": {"margin": 0.05, "all methods": {"on_each_member's_sign": {"agree": 4, "disagree": 0}, "on_each_pair's_order": {"agree": 6, "disagree": 0}}, "PBE0-D3(BJ) against ωB97M-V": {"on_each_member's_sign": {"agree": 4, "disagree": 0}, "on_each_pair's_order": {"agree": 6, "disagree": 0}, "mean_difference": -0.09, "mean_absolute_difference_as_percent_of_the_mean_size": 4.6, "mean_absolute_difference_in_changes_between_members_as_percent_of_their_mean_size": 7.2}, "r²SCAN-D4 against ωB97M-V": {"on_each_member's_sign": {"agree": 4, "disagree": 0}, "on_each_pair's_order": {"agree": 6, "disagree": 0}, "mean_difference": -0.075, "mean_absolute_difference_as_percent_of_the_mean_size": 3.9, "mean_absolute_difference_in_changes_between_members_as_percent_of_their_mean_size": 8.1}, "B2GP-PLYP-D3(BJ) against ωB97M-V": {"on_each_member's_sign": {"agree": 4, "disagree": 0}, "on_each_pair's_order": {"agree": 6, "disagree": 0}, "mean_difference": -0.09, "mean_absolute_difference_as_percent_of_the_mean_size": 4.9, "mean_absolute_difference_in_changes_between_members_as_percent_of_their_mean_size": 10.0}, "CCSD(T) against ωB97M-V": {"on_each_member's_sign": {"agree": 4, "disagree": 0}, "on_each_pair's_order": {"agree": 6, "disagree": 0}, "mean_difference": 0.0575, "mean_absolute_difference_as_percent_of_the_mean_size": 5.0, "mean_absolute_difference_in_changes_between_members_as_percent_of_their_mean_size": 12.3}}}, {"quantity": "the threshold at 0 K of dissociative ionisation, in eV", "methods_and_checks": ["A threshold is the least energy that an electron has to bring for the parts at rest, with no barrier or resonance calculated, and a negative one means that the step gives out energy. Single points in PySCF, in a triple-zeta basis with diffuse functions (quadruple zeta for CCSD(T)), on ωB97X-D3(BJ) structures, with a shared spin–orbit shift and, unless the value is vertical, zero-point energy. A member may never have been made. Each ion has the lowest form that any start reached. Other isomers weren't searched for, and may lie lower. The check that follows covers only the members that are marked as within it. On 16 measured thresholds of dissociative ionisation (of halomethanes, three hydrides and three carbonyls), ωB97M-V is off by a mean of 0.25 eV (2.1%), which passes the limit of 3% that was set beforehand, as do its trends."], "members": [{"member": "e⁻ + CF2Br2 → CFBr2⁺ + F + 2 e⁻", "note": "It's within the check.", "ωB97M-V": 12.83, "PBE0-D3(BJ)": 12.72, "r²SCAN-D4": 12.74, "B2GP-PLYP-D3(BJ)": 12.69, "CCSD(T)": 12.84}, {"member": "e⁻ + SiF2Br2 → SiFBr2⁺ + F + 2 e⁻", "ωB97M-V": 14.47, "PBE0-D3(BJ)": 14.35, "r²SCAN-D4": 14.48, "B2GP-PLYP-D3(BJ)": 14.43, "CCSD(T)": 14.57}, {"member": "e⁻ + GeF2Br2 → GeFBr2⁺ + F + 2 e⁻", "ωB97M-V": 13.59, "PBE0-D3(BJ)": 13.46, "r²SCAN-D4": 13.61, "B2GP-PLYP-D3(BJ)": 13.56, "CCSD(T)": 13.68}, {"member": "e⁻ + SnF2Br2 → SnFBr2⁺ + F + 2 e⁻", "ωB97M-V": 13.24, "PBE0-D3(BJ)": 13.08, "r²SCAN-D4": 13.26, "B2GP-PLYP-D3(BJ)": 13.17, "CCSD(T)": 13.32}], "agreement": {"margin": 0.05, "all methods": {"on_each_member's_sign": {"agree": 4, "disagree": 0}, "on_each_pair's_order": {"agree": 6, "disagree": 0}}, "PBE0-D3(BJ) against ωB97M-V": {"on_each_member's_sign": {"agree": 4, "disagree": 0}, "on_each_pair's_order": {"agree": 6, "disagree": 0}, "mean_difference": -0.13, "mean_absolute_difference_as_percent_of_the_mean_size": 1.0, "mean_absolute_difference_in_changes_between_members_as_percent_of_their_mean_size": 3.0}, "r²SCAN-D4 against ωB97M-V": {"on_each_member's_sign": {"agree": 4, "disagree": 0}, "on_each_pair's_order": {"agree": 6, "disagree": 0}, "mean_difference": -0.01, "mean_absolute_difference_as_percent_of_the_mean_size": 0.3, "mean_absolute_difference_in_changes_between_members_as_percent_of_their_mean_size": 6.5}, "B2GP-PLYP-D3(BJ) against ωB97M-V": {"on_each_member's_sign": {"agree": 4, "disagree": 0}, "on_each_pair's_order": {"agree": 6, "disagree": 0}, "mean_difference": -0.07, "mean_absolute_difference_as_percent_of_the_mean_size": 0.5, "mean_absolute_difference_in_changes_between_members_as_percent_of_their_mean_size": 6.8}, "CCSD(T) against ωB97M-V": {"on_each_member's_sign": {"agree": 4, "disagree": 0}, "on_each_pair's_order": {"agree": 6, "disagree": 0}, "mean_difference": 0.07, "mean_absolute_difference_as_percent_of_the_mean_size": 0.5, "mean_absolute_difference_in_changes_between_members_as_percent_of_their_mean_size": 5.3}}}, {"quantity": "the threshold at 0 K of dissociative attachment, with the electron on what remains, in eV", "methods_and_checks": ["A threshold is the least energy that an electron has to bring for the parts at rest, with no barrier or resonance calculated, and a negative one means that the step gives out energy. Single points in PySCF, in a triple-zeta basis with diffuse functions (quadruple zeta for CCSD(T)), on ωB97X-D3(BJ) structures, with a shared spin–orbit shift and, unless the value is vertical, zero-point energy. A member may never have been made. Each ion has the lowest form that any start reached. Other isomers weren't searched for, and may lie lower. Thresholds of attachment aren't checked against measurements."], "members": [{"member": "e⁻ + CF2Br2 → CFBr2⁻ + F", "ωB97M-V": 2.56, "PBE0-D3(BJ)": 2.52, "r²SCAN-D4": 2.43, "B2GP-PLYP-D3(BJ)": 2.46, "CCSD(T)": 2.45}, {"member": "e⁻ + SiF2Br2 → SiFBr2⁻ + F", "ωB97M-V": 3.56, "PBE0-D3(BJ)": 3.49, "r²SCAN-D4": 3.69, "B2GP-PLYP-D3(BJ)": 3.64, "CCSD(T)": 3.71}, {"member": "e⁻ + GeF2Br2 → GeFBr2⁻ + F", "ωB97M-V": 1.16, "PBE0-D3(BJ)": 1.14, "r²SCAN-D4": 1.26, "B2GP-PLYP-D3(BJ)": 1.27, "CCSD(T)": 1.34}, {"member": "e⁻ + SnF2Br2 → SnFBr2⁻ + F", "ωB97M-V": 0.5, "PBE0-D3(BJ)": 0.44, "r²SCAN-D4": 0.56, "B2GP-PLYP-D3(BJ)": 0.42, "CCSD(T)": 0.58}], "agreement": {"margin": 0.05, "all methods": {"on_each_member's_sign": {"agree": 4, "disagree": 0}, "on_each_pair's_order": {"agree": 6, "disagree": 0}}, "PBE0-D3(BJ) against ωB97M-V": {"on_each_member's_sign": {"agree": 4, "disagree": 0}, "on_each_pair's_order": {"agree": 6, "disagree": 0}, "mean_difference": -0.0475, "mean_absolute_difference_as_percent_of_the_mean_size": 2.4, "mean_absolute_difference_in_changes_between_members_as_percent_of_their_mean_size": 1.6}, "r²SCAN-D4 against ωB97M-V": {"on_each_member's_sign": {"agree": 4, "disagree": 0}, "on_each_pair's_order": {"agree": 6, "disagree": 0}, "mean_difference": 0.04, "mean_absolute_difference_as_percent_of_the_mean_size": 5.4, "mean_absolute_difference_in_changes_between_members_as_percent_of_their_mean_size": 7.8}, "B2GP-PLYP-D3(BJ) against ωB97M-V": {"on_each_member's_sign": {"agree": 4, "disagree": 0}, "on_each_pair's_order": {"agree": 6, "disagree": 0}, "mean_difference": 0.0025, "mean_absolute_difference_as_percent_of_the_mean_size": 4.8, "mean_absolute_difference_in_changes_between_members_as_percent_of_their_mean_size": 7.5}, "CCSD(T) against ωB97M-V": {"on_each_member's_sign": {"agree": 4, "disagree": 0}, "on_each_pair's_order": {"agree": 6, "disagree": 0}, "mean_difference": 0.075, "mean_absolute_difference_as_percent_of_the_mean_size": 6.7, "mean_absolute_difference_in_changes_between_members_as_percent_of_their_mean_size": 8.9}}}]}